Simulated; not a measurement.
{"material": "amorphous SiO₂/largely crystalline HfO₂ with an oxide layer of 75% Ga and 25% Nb", "family": "dipole layers between amorphous silica and largely crystalline hafnia", "design": {"dopant": "Nb", "codopant": "Ga", "share": 75}, "added_cations_1e14_per_cm2": {"Ga": 5.44, "Nb": 1.81}, "method": "Learned potentials made this structure. NEP89 quenched the two films, and PET-MAD relaxed them, and then, with every mass set to 25 u, melted the middle of the stack at 5000 K, held it at 3200 K for 4.5 ps, cooled it to 1400 K in 9 ps and then to 100 K, and relaxed it. r²SCAN at 500 eV (PAW, Γ point, dipole correction) then relaxed it for up to 12 steps, towards 0.12 eV/Å. Atoms tagged 0 stayed where the potentials put them, and those tagged 2 moved as one body. The undoped stacks' and crystalline oxides' values were calculated beforehand in the DFT code, with the same PAW files. A threshold shift is the vacuum step of a blank, which is the same stack with a layer of HfO₂, less this stack's.", "check_against_measurements": "This method missed its check: for six elements, differences between mean shifts were 0.32 V off, where 0.25 was allowed and predicting no change gives 0.44. That supports a large change's direction, and not its size. The other quantities are unchecked. No measured shift was compared for Ga. No measured shift was compared for Nb.", "limits": "There is no silicon channel, gate metal or fixed charge, and the layer was put at the interface by hand. The potentials have no explicit long-range electrostatics. PET-MAD's energies favour large dipoles more than r²SCAN's do, so it probably exaggerates differences between layers. The slab's free faces can set its gap. The melt's height is fixed by an assumed volume for each oxide, which the added thickness mostly repeats.", "note": "This is one small glass. Its step scatters from glass to glass by 0.6 to 1.2 V, depending on the layer, so only the mean of many is a prediction. A state's shares are as the DFT code divides it among the atoms, and another division would give other shares.", "zero_of_the_shifts": "The blank only adds HfO₂ to HfO₂, which should shift nothing, yet its vacuum step lies 0.26 ± 0.05 V from that of the stack with no layer, for an unknown cause. So the zero of these shifts is unsure by about that much, and those from the blank were mostly more negative than the measured ones.", "threshold_shift_of_all_cells_V": {"mean": 0.107, "standard_error": 0.062, "cells": 126, "mean_from_the_stack_with_no_layer": 0.369}, "r2SCAN": {"vacuum_step_hafnia_less_silica_eV": -1.016, "slab_gap_eV": 3.553, "highest_filled_state_shares": {"Si": 0.0, "O": 0.95, "Hf": 0.03, "Ga": 0.02, "Nb": 0.0}, "lowest_empty_state_shares": {"Si": 0.01, "O": 0.31, "Hf": 0.03, "Ga": 0.01, "Nb": 0.64}, "threshold_shift_V": -0.59, "largest_force_left_eV_per_angstrom": 0.12, "dopants": {"Ga": {"effective_coordination_number": 4.16, "oxygen_bond_angstrom": 1.87, "share_of_its_oxygens_on_Si": 0.24, "share_of_its_oxygens_on_Hf": 0.62}, "Nb": {"effective_coordination_number": 4.3, "oxygen_bond_angstrom": 1.903, "share_of_its_oxygens_on_Si": 0.22, "share_of_its_oxygens_on_Hf": 0.33}}, "Si_O_Si_bridges": 42, "oxygens_on_one_Si": 12, "O_O_bonds": 0}, "structure_from_the_learned_potentials": {"cell_angstrom": [10.5, 10.5, 29.0], "elements": "Si Si O O Si O O Si O Si Si Si O O O O Si Si O O O O Si O O O O O Si O Si O O O O O Si O Si O Si O O O O O O O O O Si O Si Si Si Si O Si O O O O O Si Si O O O O O O Si O Hf O Hf O O O O O O O O O Hf O Hf Hf O O O O O O Hf Hf O Hf Hf O O O O O O Hf Hf O Hf Hf Hf O O Hf O Hf O O Hf O Hf O O Hf Hf O Hf O O O O O O Hf O O O O Hf O Hf O O O Ga O O O O Ga O O Nb O Ga O Ga Nb O O Ga O O Ga O", "tags": "0110000100011010001011010101101001010110101110000001011100011110110101012221211111212112122112121111211222211121222122222222121122211122112211111111111111111111111111", "positions_angstrom": [[4.136, 7.156, 6.485], [5.362, 9.784, 13.596], [7.938, 3.14, 11.574], [8.192, 3.64, 8.804], [0.783, 10.255, 6.137], [3.46, 0.611, 9.169], [5.888, 6.121, 8.704], [4.034, 6.468, 11.767], [10.328, 5.417, 8.082], [1.398, 2.364, 6.631], [1.23, 7.497, 6.056], [6.76, 7.102, 13.012], [6.453, 8.656, 13.189], [1.045, 3.868, 6.207], [2.533, 2.885, 10.088], [9.166, 0.664, 9.002], [3.33, 0.616, 7.562], [4.938, 7.411, 9.101], [5.267, 6.278, 12.856], [4.761, 0.127, 7.023], [2.688, 10.075, 15.393], [9.264, 4.2, 13.771], [5.347, 4.935, 7.682], [3.195, 0.974, 11.783], [4.253, 4.158, 8.591], [6.576, 7.564, 16.627], [7.31, 9.97, 7.238], [1.246, 6.278, 10.106], [9.087, 6.774, 11.035], [4.71, 5.647, 6.366], [8.793, 3.695, 10.318], [0.608, 2.029, 8.012], [0.932, 1.259, 5.502], [1.055, 0.664, 10.234], [3.703, 7.352, 8.044], [3.772, 5.033, 11.083], [5.804, 9.42, 7.307], [4.195, 2.823, 13.412], [8.161, 3.068, 13.202], [8.168, 1.87, 6.857], [10.467, 1.526, 9.402], [9.794, 10.191, 6.734], [6.816, 3.613, 13.866], [5.585, 0.639, 12.696], [10.322, 7.068, 12.109], [0.265, 6.257, 5.613], [1.03, 7.616, 7.686], [5.348, 8.243, 6.238], [2.071, 10.156, 7.156], [5.714, 8.797, 8.81], [7.937, 3.423, 7.23], [10.131, 2.802, 10.306], [8.584, 0.428, 7.481], [2.551, 1.264, 10.342], [3.925, 3.716, 10.131], [1.161, 6.154, 11.753], [6.418, 3.913, 7.053], [10.377, 4.962, 6.52], [2.784, 7.264, 5.628], [4.519, 7.495, 10.642], [7.633, 7.09, 11.627], [9.163, 5.209, 10.695], [1.194, 4.815, 12.602], [0.256, 6.779, 8.851], [4.548, 1.801, 12.236], [7.517, 6.334, 14.199], [2.973, 2.084, 6.932], [9.503, 7.507, 9.618], [0.846, 8.879, 5.286], [2.533, 7.012, 12.297], [8.918, 4.305, 6.275], [2.874, 6.567, 16.086], [3.464, 0.434, 23.65], [10.084, 7.432, 22.186], [5.95, 2.183, 21.886], [5.712, 3.64, 18.113], [5.948, 5.682, 21.893], [4.59, 7.567, 19.856], [5.306, 3.563, 16.208], [4.484, 3.907, 20.027], [9.639, 8.984, 17.949], [1.641, 2.509, 14.337], [0.699, 9.18, 21.894], [0.036, 4.457, 15.931], [0.697, 5.683, 21.9], [0.625, 7.47, 18.406], [0.035, 0.594, 16.131], [2.171, 2.183, 23.278], [2.076, 8.8, 13.854], [8.713, 3.931, 23.655], [8.674, 2.188, 21.691], [4.599, 9.695, 18.045], [7.239, 0.403, 20.092], [3.427, 2.19, 21.694], [7.289, 9.757, 17.89], [10.084, 3.932, 22.183], [3.063, 2.228, 19.549], [7.303, 4.112, 19.474], [0.425, 3.806, 18.052], [8.332, 2.203, 19.59], [5.949, 9.181, 21.891], [9.82, 7.509, 20.071], [9.82, 3.883, 20.031], [3.425, 9.18, 21.698], [3.462, 3.932, 23.653], [8.671, 5.681, 21.698], [2.17, 5.681, 23.283], [3.177, 9.285, 19.564], [4.439, 2.044, 18.197], [8.357, 9.252, 19.625], [2.17, 9.181, 23.281], [0.509, 0.469, 18.218], [8.713, 0.435, 23.645], [8.711, 7.432, 23.656], [7.419, 9.181, 23.279], [10.041, 5.691, 18.265], [10.087, 0.433, 22.178], [6.272, 3.931, 23.704], [3.422, 5.681, 21.696], [7.421, 2.183, 23.275], [3.462, 7.431, 23.651], [4.837, 0.433, 22.18], [6.274, 0.434, 23.704], [1.022, 3.931, 23.71], [3.328, 5.691, 19.504], [7.419, 5.681, 23.281], [1.774, 7.39, 15.163], [5.014, 4.222, 14.487], [1.024, 0.433, 23.704], [1.021, 7.434, 23.714], [6.271, 7.433, 23.707], [9.784, 0.351, 19.913], [1.974, 0.484, 19.767], [2.056, 7.373, 19.8], [4.833, 3.932, 22.179], [8.673, 9.178, 21.696], [2.007, 4.113, 19.359], [1.696, 9.215, 18.036], [0.699, 2.184, 21.891], [4.834, 7.43, 22.18], [4.499, 0.417, 20.145], [8.568, 5.66, 19.634], [7.364, 7.316, 19.231], [9.682, 2.226, 18.103], [9.33, 7.1, 16.132], [4.217, 9.452, 16.28], [6.921, 1.976, 18.163], [7.732, 4.765, 16.752], [4.892, 5.597, 18.18], [8.756, 1.643, 13.636], [0.621, 3.936, 14.127], [1.686, 2.121, 17.839], [3.498, 5.421, 15.154], [8.078, 8.617, 16.563], [2.107, 6.106, 17.497], [5.822, 0.536, 18.726], [8.32, 9.546, 15.011], [1.546, 0.975, 15.148], [8.767, 5.411, 15.496], [3.922, 9.085, 13.26], [5.479, 10.092, 15.172], [5.684, 7.278, 18.264], [4.97, 2.696, 10.894], [3.978, 7.657, 16.572], [9.528, 0.303, 14.533], [0.627, 10.161, 13.745]]}, "structure_after_r2SCAN": {"cell_angstrom": [10.5, 10.5, 29.0], "elements": "Si Si O O Si O O Si O Si Si Si O O O O Si Si O O O O Si O O O O O Si O Si O O O O O Si O Si O Si O O O O O O O O O Si O Si Si Si Si O Si O O O O O Si Si O O O O O O Si O Hf O Hf O O O O O O O O O Hf O Hf Hf O O O O O O Hf Hf O Hf Hf O O O O O O Hf Hf O Hf Hf Hf O O Hf O Hf O O Hf O Hf O O Hf Hf O Hf O O O O O O Hf O O O O Hf O Hf O O O Ga O O O O Ga O O Nb O Ga O Ga Nb O O Ga O O Ga O", "tags": "0110000100011010001011010101101001010110101110000001011100011110110101012221211111212112122112121111211222211121222122222222121122211122112211111111111111111111111111", "positions_angstrom": [[4.136, 7.156, 6.485], [5.392, 9.843, 13.394], [7.845, 3.307, 11.504], [8.192, 3.64, 8.804], [0.783, 10.255, 6.137], [3.46, 0.611, 9.169], [5.888, 6.121, 8.704], [3.948, 6.532, 11.736], [10.328, 5.417, 8.082], [1.398, 2.364, 6.631], [1.23, 7.497, 6.056], [6.698, 7.143, 12.877], [6.453, 8.71, 12.947], [1.045, 3.868, 6.207], [2.498, 2.904, 10.061], [9.166, 0.664, 9.002], [3.33, 0.616, 7.562], [4.938, 7.411, 9.101], [5.191, 6.335, 12.818], [4.761, 0.127, 7.023], [2.706, 10.322, 15.14], [9.156, 4.435, 13.674], [5.347, 4.935, 7.682], [3.172, 1.001, 11.761], [4.253, 4.158, 8.591], [6.484, 7.846, 16.374], [7.31, 9.97, 7.238], [1.262, 6.364, 10.079], [9.04, 6.794, 10.955], [4.71, 5.647, 6.366], [8.804, 3.738, 10.296], [0.608, 2.029, 8.012], [0.932, 1.259, 5.502], [1.049, 0.664, 10.215], [3.703, 7.352, 8.044], [3.704, 5.078, 11.077], [5.804, 9.42, 7.307], [4.178, 2.757, 13.415], [8.054, 3.296, 13.134], [8.168, 1.87, 6.857], [10.455, 1.533, 9.403], [9.794, 10.191, 6.734], [6.691, 3.839, 13.746], [5.634, 0.677, 12.484], [10.244, 7.18, 12.027], [0.265, 6.257, 5.613], [1.03, 7.616, 7.686], [5.348, 8.243, 6.238], [2.071, 10.156, 7.156], [5.714, 8.797, 8.81], [7.937, 3.423, 7.23], [10.098, 2.785, 10.333], [8.584, 0.428, 7.481], [2.536, 1.284, 10.318], [3.875, 3.759, 10.122], [1.1, 6.285, 11.711], [6.418, 3.913, 7.053], [10.377, 4.962, 6.52], [2.784, 7.264, 5.628], [4.498, 7.528, 10.624], [7.547, 6.992, 11.491], [9.258, 5.239, 10.629], [1.128, 4.932, 12.508], [0.256, 6.779, 8.851], [4.543, 1.827, 12.176], [7.456, 6.491, 14.114], [2.973, 2.084, 6.932], [9.465, 7.519, 9.54], [0.846, 8.879, 5.286], [2.473, 7.134, 12.226], [8.918, 4.305, 6.275], [2.713, 6.773, 15.769], [3.311, 0.702, 23.346], [9.931, 7.7, 21.882], [5.797, 2.45, 21.582], [5.618, 3.935, 17.92], [5.795, 5.949, 21.589], [4.45, 7.825, 19.629], [5.158, 3.963, 16.031], [4.366, 4.146, 19.714], [9.539, 9.265, 17.66], [1.612, 2.784, 14.232], [0.546, 9.448, 21.59], [-0.061, 4.69, 15.785], [0.543, 5.951, 21.596], [0.491, 7.732, 18.096], [0.014, 0.79, 15.884], [2.018, 2.451, 22.974], [2.053, 9.055, 13.639], [8.56, 4.199, 23.351], [8.52, 2.455, 21.387], [4.603, 9.768, 17.793], [7.091, 0.662, 19.792], [3.273, 2.457, 21.39], [7.24, 10.101, 17.55], [9.931, 4.2, 21.879], [2.968, 2.458, 19.241], [7.176, 4.352, 19.306], [0.329, 4.049, 17.852], [8.22, 2.455, 19.3], [5.796, 9.449, 21.587], [9.685, 7.782, 19.765], [9.693, 4.138, 19.732], [3.272, 9.448, 21.394], [3.309, 4.2, 23.349], [8.518, 5.949, 21.394], [2.017, 5.949, 22.979], [3.049, 9.52, 19.283], [4.365, 2.259, 17.888], [8.235, 9.529, 19.33], [2.017, 9.448, 22.977], [0.402, 0.713, 17.959], [8.56, 0.702, 23.341], [8.558, 7.7, 23.352], [7.266, 9.448, 22.975], [9.953, 5.939, 18.029], [9.934, 0.7, 21.874], [6.118, 4.199, 23.4], [3.268, 5.949, 21.392], [7.268, 2.451, 22.971], [3.308, 7.699, 23.347], [4.684, 0.7, 21.876], [6.121, 0.702, 23.4], [0.868, 4.198, 23.406], [3.2, 5.966, 19.214], [7.266, 5.948, 22.977], [1.602, 7.654, 14.908], [4.829, 4.387, 14.267], [0.871, 0.701, 23.4], [0.868, 7.702, 23.41], [6.118, 7.7, 23.403], [9.65, 0.61, 19.635], [1.854, 0.725, 19.486], [1.924, 7.628, 19.496], [4.68, 4.2, 21.875], [8.52, 9.446, 21.392], [1.914, 4.359, 19.106], [1.615, 9.463, 17.74], [0.546, 2.452, 21.587], [4.681, 7.698, 21.876], [4.361, 0.674, 19.819], [8.418, 5.93, 19.324], [7.232, 7.623, 18.956], [9.59, 2.456, 17.827], [9.263, 7.349, 15.973], [4.2, 9.606, 16.007], [6.825, 2.274, 17.864], [7.639, 5.067, 16.739], [4.81, 5.916, 17.963], [8.675, 1.889, 13.567], [0.509, 4.137, 14.032], [1.596, 2.364, 17.572], [3.23, 5.578, 14.826], [7.981, 8.901, 16.27], [2.003, 6.356, 17.214], [5.715, 0.807, 18.411], [8.33, 9.711, 14.667], [1.543, 1.211, 14.945], [8.678, 5.649, 15.428], [3.946, 9.147, 13.11], [5.535, 10.202, 14.957], [5.55, 7.622, 18.01], [4.933, 2.764, 10.871], [3.886, 7.821, 16.162], [9.527, 0.503, 14.29], [0.634, 10.438, 13.481]]}, "run_times": ["melt and quench of 2 cells with the learned potential PET-MAD, 64 runs (166 atoms): 2,062 to 4,913 s each on 4 vCPUs (AMD EPYC, Intel Xeon).", "r²SCAN relaxation, 128 runs (166 atoms): 105 to 1,262 s each on 16 vCPUs (AMD EPYC, Intel Xeon).", "HSE06 single point, 4 runs (166 atoms): 441 to 734 s each on 16 vCPUs (AMD EPYC)."]}